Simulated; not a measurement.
{"formula": "CaPb3Br8", "space_group": "R-3m", "property": "band gap", "method": {"name": "HSE06, without phonons or spin–orbit coupling, but for the values that name the coupling", "program": "dft", "known_error": "In our tests on ten halides of Tl or Pb, HSE06 without spin–orbit coupling missed the measured gap by 0.3 eV on average, either way."}, "notes": ["HSE06's band edges were sought on its k-mesh, at points where the ground state's bands lie at or near their edges, and where its own levels pointed to a narrower gap. So a place that symmetry doesn't fix is usually taken from those bands, and is only rough.", "The change that spin–orbit coupling makes to the gap is from HSE06 made self-consistent with it.", "In our tests on five halides of Tl or Pb, HSE06's gap with the coupling was 0.4 to 1.0 eV narrower than the measured one.", "Coordinates of k are in the reciprocal axes of the conventional cell."], "values": {"band_gap_eV": 3.43, "gap_type": "indirect, but nearly direct", "valence_top_at": "near k = (0.33, 0.34, 1)", "conduction_bottom_at": "zone-boundary point k = (0, 0, 1.5)", "least_direct_gap_eV": 3.46, "least_direct_gap_at": "zone-boundary point k = (0, 0, 1.5)", "band_gap_with_spin_orbit_eV": 2.89, "gap_type_with_spin_orbit": "direct, or nearly so", "least_direct_gap_with_spin_orbit_eV": 2.89}, "structure": {"cell": {"a": 4.352, "c": 75.454}, "sites": [["Ca", "3a", 0, 0, 0], ["Pb", "3b", 0, 0, 0.5], ["Pb", "6c", 0, 0, 0.4156], ["Br", "6c", 0, 0, 0.0597], ["Br", "6c", 0, 0, 0.1441], ["Br", "6c", 0, 0, 0.2285], ["Br", "6c", 0, 0, 0.3136]], "relaxed_in": "r²SCAN+rVV10", "starting_structure": "a calculated one, made by putting other elements into a structure from the Materials Project or the Crystallography Open Database and relaxing it with the learned potential PET-OMat"}, "ground_state": {"method": "r²SCAN+rVV10", "program": "dft", "energy_above_hull_meV_per_atom": 34, "band_gap_eV": 2.95, "band_gap_with_spin_orbit_eV": 2.41, "magnetic_order": "none"}, "run_times": {"this_property": ["HSE06 single point with band energies, 2 runs (12 atoms): 39 s (16 k-points, bands at 2 k-points) and 51 s (49 k-points, bands at 6 k-points) on 16 vCPUs (Intel Xeon).", "HSE06+SOC single point with band energies (12 atoms, 16 k-points, bands at 2 k-points): 4.9 min on 16 vCPUs (Intel Xeon).", "Together these used 1.7 vCPU-hours."]}}